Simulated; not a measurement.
{"step": "SiFCH3* → SiCH3* + F*", "face": "CsCl-type RuSi(110)", "about": "Part of a network of reactions for the thermal atomic layer deposition of RuSi on itself. The slab was cut from the crystal at rev-vdW-DF2's lattice (a = 2.931 Å), and is 6.3 Å thick, with its lowest 50% of atoms held and Ru and Si outermost. In rev-vdW-DF2 it had the lowest surface energy of 8 endings of 5 low-index faces that aren't polar, each in its smallest cell, at chemical potentials midway between those of the film's equilibria with its two neighbouring solids. In rev-vdW-DF2's tests of this slab with Cl, CO and an adatom, a finer k-mesh than the energies' moved an energy of adsorption by up to 0.03 eV (1.5%), a wider cell (where the site was the same) by 0.02 eV (1.1%), and more held layers by 0.04 eV (2.2%), where the percentages are of those energies' mean size. The film is taken to be this form of the crystal, though it may grow in another, or be amorphous.", "method": "Plane-wave PAW DFT in our DFT code. rev-vdW-DF2 made the structures and vibrations, from starts that learned potentials proposed, and r²SCAN+rVV10, optB88-vdW and RPBE are single points on those structures. optB88-vdW is close kin to rev-vdW-DF2, so their agreement shows little, and RPBE has no dispersion, so it binds large fragments too weakly. A star marks what is adsorbed. Each fragment is alone in its cell on a clean face, where a film that grows is crowded and rough. Energies are electronic, with no zero-point energy unless they say so. The slab is Ru32Si32, with its lowest 32 atoms held, in a cell of 0.97 nm² by 22.5 Å, with a dipole correction. Its k-mesh is 2×2 shifted for structures and 3×3 for energies, which are extrapolated from a Gaussian smearing of 0.2 eV. Each energy had a search for lower electronic states. rev-vdW-DF2's also tested for a magnet, and the other methods have spin only where it found one. Wavenumbers are with the slab held still, so by the reduced mass the stretch of a bond to one of its atoms is too low, by up to about half where that atom is much the lighter. Reactants and products are each at their lowest found, and apart, from runs that aren't among those timed here. Atoms count as bonded within 1.22 times the sum of their covalent radii plus 0.1 Å, and hollows of different stacking aren't told apart.", "search": "The learned potential PET-MAD began 18 scans and 40 guesses with the bonds half made, and refined the lowest, which it also tried at 24 other places. Another learned potential climbed from 32 copies of the lowest tops. DFT tried 2 of the lowest paths, and a lower one may exist. Moves between sites and conformers are taken to be faster than the step. One calculator jumped between all these structures, which is the likely cause of any warning on its trajectory's energy.", "known_errors": ["Against 15 barriers of small molecules on Ru, Rh, Ir and NiAl, derived from measurements (three are those of functionals that match molecular beams, one of them RPBE), the mean absolute error was 0.41 eV (46% of the mean size) in rev-vdW-DF2, 0.50 (55%) in r²SCAN+rVV10, 0.35 (39%) in optB88-vdW and 0.16 (18%) in RPBE. On average rev-vdW-DF2 put the 7 from the gas 0.56 eV (77%) too low, the 5 splittings on the surface 0.29 eV (31%) too low and the 3 recombinations 0.28 eV (22%) too high. In rev-vdW-DF2, 29 differences between them of over 0.2 eV (0.87 on average) were 58% off, and 86% had the right sign. So rev-vdW-DF2 missed our pass mark (0.2 eV and 25%, with differences under 50% off and 85% right in sign). RPBE met it. Trends between faces are barely tested. No measured case had a halogen, a precursor or a large ligand, or was on Mo or a silicide.", "A random 162 steps were searched again on PET-MAD alone, about three times as hard and from another seed. In rev-vdW-DF2 its top was over 0.1 eV lower (about 14% of a typical barrier) in 24, and that much higher in 11. Only 10 of the lower ones were converged saddles that lead to the products, and those were at most 0.5 eV lower.", "As a test of the program alone, VASP made r²SCAN+rVV10 single points on the same structures for 1099 steps of smaller fragments without spin. Its barriers differed from our DFT code's by a mean 0.004 eV (0.6% of their mean size), and by at most 0.03."], "outcome": "On the lowest proposed path DFT found no saddle, and its products relaxed straight back to the reactants. The path may rise further, so the barrier is a lower bound for it. The top is no stationary point: DFT relaxed it with its reacting coordinates held where PET-MAD's path was highest, and with springs on any other bond within the adsorbate that was about to part.", "top_above_the_reactants_eV": {"rev-vdW-DF2": 0.66, "r²SCAN+rVV10": 0.73, "optB88-vdW": 0.61, "RPBE": 0.66, "range": "0.12 eV, 18% of their mean size (0.12 eV without RPBE)"}, "reaction_energy_eV": {"rev-vdW-DF2": 0.71, "r²SCAN+rVV10": 0.75, "optB88-vdW": 0.64, "RPBE": 0.64, "range": "0.11 eV, 16% of their mean size (0.11 eV without RPBE)", "signs": "agree"}, "rates": {"about": "By transition-state theory, at kT/h over the highest in free energy of the top and the two sides, with no tunnelling, diffusion or count of equivalent paths. Where two fragments meet, a constant is per site, and is to be multiplied by both coverages. The adsorbate's atoms vibrate harmonically on a rigid slab, with imaginary modes and those under 50 cm⁻¹ raised to that, which understates the entropy of what is loosely bound.", "°C": [200, 300, 400], "forward": {"rev-vdW-DF2_zero_point_change_to_the_top_eV": -0.03, "rev-vdW-DF2_prefactor_over_the_top_at_300_°C_per_s": "4.3e+12", "log10_rate_constant_per_s": {"rev-vdW-DF2": [5.8, 7.1, 7.9], "r²SCAN+rVV10": [5.1, 6.5, 7.4], "optB88-vdW": [6.4, 7.5, 8.3], "RPBE": [5.9, 7.1, 7.9], "range": [1.3, 1.0, 0.9], "range_without_RPBE": [1.3, 1.0, 0.9]}}, "backward": {"rev-vdW-DF2_zero_point_change_to_the_top_eV": 0.0, "rev-vdW-DF2_prefactor_over_the_top_at_300_°C_per_s": "1.1e+12", "log10_rate_constant_per_s": {"rev-vdW-DF2": [12.6, 12.5, 12.5], "r²SCAN+rVV10": [12.3, 12.2, 12.2], "optB88-vdW": [12.5, 12.4, 12.4], "RPBE": [12.0, 12.0, 12.0], "range": [0.6, 0.5, 0.5], "range_without_RPBE": [0.3, 0.3, 0.3]}}}, "in_rev-vdW-DF2": {"apart": {"SiFCH3*": "Si to 2 Ru and 1 Si", "SiCH3*": "Si to 2 Ru and 1 Si", "F*": "F to 1 Si"}, "along_the_path": {"before": {"eV_against_the_top_on_the_structures_mesh": -0.7, "parting_Si5–F6_Å": 1.64, "bonded": "Si to 2 Ru and 1 Si"}, "top": {"eV_against_the_top_on_the_structures_mesh": 0.0, "parting_Si5–F6_Å": 2.46, "bonded": "Si to 2 Ru and 2 Si; F to 1 Si"}}, "at_the_top": {"bonds_to_the_slab_Å": {"Si5–Ru(s)": [2.33, 2.33], "Si5–Si(s)": [2.66, 2.72], "F6–Si(s)": [1.71]}, "own_bonds_Å": {"C1–H2": 1.1, "C1–H3": 1.1, "C1–H4": 1.1, "C1–Si5": 1.87}, "bader_charge_e": -0.2, "bader_charges_e": {"C1": -0.74, "H2": 0.04, "H3": 0.05, "H4": 0.05, "Si5": 1.28, "F6": -0.88}, "work_function_eV": {"clean": 5.14, "with_it": 4.68}, "d_band_centre_of_the_bonded_atoms_when_clean_eV": -1.33, "largest_move_of_a_slab_atom_Å": 0.55, "wavenumbers_cm-1": "52 58 92 122 144 176 238 285 494 702 729 741 1214 1379 1389 2937 3021 3031", "structure_Å": "C1 0.00 0.00 3.57; H2 -0.90 0.63 3.65; H3 0.84 0.51 4.07; H4 -0.19 -0.96 4.07; Si5 0.30 -0.21 1.74; F6 2.27 -1.60 2.24; Si(s) -1.29 0.92 -0.07; Si(s) 2.29 -1.61 0.53; Ru(s) -0.32 -1.54 -0.07; Ru(s) 1.35 0.82 -0.07"}}, "notes": ["Another path has a saddle in rev-vdW-DF2, at +0.75 eV from this top.", "In rev-vdW-DF2, optB88-vdW the top lies below the reactants or the products, so the barrier is only the rise to the higher of those."], "run_times": ["a search for a fragment's poses with the learned potential PET-MAD (70 atoms): 311 s on 16 vCPUs (AMD EPYC).", "a search for a step's saddles with the learned potential PET-MAD (70 atoms): 656 s on 16 vCPUs (AMD EPYC).", "rev-vdW-DF2 search for a saddle and its ends in our DFT code, with the learned potential PET-MAD choosing the steps (70 atoms): 771 s on 16 vCPUs (AMD EPYC).", "rev-vdW-DF2 relaxation of a slab in our DFT code (64 atoms): 22 s on 16 vCPUs (AMD EPYC).", "rev-vdW-DF2 single point on a slab in our DFT code, with a search for lower electronic states, 3 runs (64 to 70 atoms): 13 to 433 s each on 16 vCPUs (AMD EPYC).", "r²SCAN+rVV10 single point on a slab in our DFT code, with a search for lower electronic states, 2 runs (64 to 70 atoms): 57 to 368 s each on 16 vCPUs (AMD EPYC).", "optB88-vdW single point on a slab in our DFT code, with a search for lower electronic states, 2 runs (64 to 70 atoms): 25 to 55 s each on 16 vCPUs (AMD EPYC, Intel Xeon).", "RPBE single point on a slab in our DFT code, with a search for lower electronic states, 2 runs (64 to 70 atoms): 15 to 21 s each on 16 vCPUs (AMD EPYC).", "searches for saddles and their ends with a learned potential, and not DFT (70 atoms): 6 s on one shared H100.", "rev-vdW-DF2 force constants of an adsorbate by finite differences in our DFT code (70 atoms): 491 s on 16 vCPUs (AMD EPYC)."]}